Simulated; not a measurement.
{"formula": "ZnSnF6", "space_group": "R-3", "property": "lattice thermal conductivity", "of": {"temperature_K": 600}, "method": {"name": "the phonons' Boltzmann equation with three-phonon, four-phonon and isotope scattering, and wave-like tunnelling between branches, on forces from r²SCAN", "program": "The DFT code, phono3py 4.13 and FourPhonon 1.3, with our own scripts for the force constants", "known_error": "In our test of r²SCAN near 300 K on 7 crystals with such strongly damped phonons, it was typically a factor of 1.4 from the measured value, and mostly too low."}, "notes": ["The crystal is taken as perfectly ordered, and any mixing of its elements on one kind of site, as in a solid solution, would usually lower the conductivity, and greatly if their masses differ widely.", "The conductivity is a mean over directions, for the perfect lattice as it is at 0 K, whether or not that survives to this temperature.", "The force constants were fitted to the forces in 170 randomly displaced supercells, with Born charges found by perturbation theory with r²SCAN.", "The strongest bonds set the cubic forces' share, which says little of a loosely held atom.", "The carriers' medians are weighted by the heat that each mode carries, and that of the free path needn't be the product of the other two. These medians follow whichever modes still carry the heat, so more scattering can raise them.", "Branches are counted from the lowest at each wavevector.", "The phonons' mesh has 1,089 wavevectors, and a listed mode's share of the heat is that of all its equivalent wavevectors together. The modes nearest Γ also stand for the longer waves that the mesh misses, so their shares, and those of the lowest frequencies, depend on the mesh. The four-phonon rates are sampled at random, so the lifetime and share of a mode that is scattered mostly that way can be far off.", "Tunnelling between branches is in the conductivity, and is left out of the shares of the heat and of the medians.", "The grains' walls are taken to scatter every phonon. The values by axis within one grain have the bulk crystal's tunnelling.", "Wavevectors q are in the reciprocal axes of the conventional cell.", "The values leave out spin–orbit coupling.", "The remaining notes are on the crystal's structure and ground state.", "The gap of a halide in r²SCAN is typically 25 to 35% too narrow, by our tests."], "caution": "Some of these results are doubtful; see the notes after them.", "structure": {"cell": {"a": 5.137, "c": 13.936}, "sites": [["Zn", "3a", 0, 0, 0], ["Sn", "3b", 0, 0, 0.5], ["F", "18f", 0.0037, 0.373, 0.2488]], "relaxed_in": "r²SCAN", "starting_structure": "a calculated one from the Materials Project"}, "values": {"conductivity_W_per_m_K": 2.6, "conductivity_by_axis_W_per_m_K": {"a": 2.3, "b": 2.3, "c": 3.2}, "isotopically_pure_conductivity_W_per_m_K": 2.6, "conductivity_in_100_nm_grains_W_per_m_K": 2.4, "conductivity_by_axis_within_one_100_nm_grain_W_per_m_K": {"a": 2.1, "b": 2.1, "c": 2.9}, "frequency_below_which_heat_is_carried_in_100_nm_grains_cm-1": {"50%": 64, "90%": 177}, "percent_of_heat_by_the_lowest_three_branches_in_100_nm_grains": 83, "lattice_thermal_diffusivity_mm2_per_s": 0.89, "isochoric_heat_capacity_MJ_per_m3_K": 2.97, "heat_carriers": {"median_free_path_nm": 6.5, "median_speed_km_per_s": 2.7, "median_lifetime_ps": 2.4, "percent_of_heat_capacity_that_carries_half_the_heat": 2.3}, "frequency_below_which_heat_is_carried_cm-1": {"50%": 60, "90%": 156}, "percent_of_heat_by_frequency_cm-1": {"0 to 50": 40, "50 to 100": 45, "100 to 150": 5, "150 to 200": 3, "200 to 250": 2, "250 to 300": 1, "over 300": 4}, "percent_of_heat_by_branch": {"1": 36, "2": 30, "3": 19, "4": 1, "5": 1, "6": 2, "7 to 24": 11}, "modes_that_carry_the_most_heat": [{"branch": 1, "at": "q = (1/11, 0, 0)", "equivalent_wavevectors": 6, "frequency_cm-1": 17, "speed_km_per_s": 3.4, "lifetime_ps": 24, "percent_of_heat": 4.6}, {"branch": 2, "at": "q = (1/11, 0, 0)", "equivalent_wavevectors": 6, "frequency_cm-1": 17, "speed_km_per_s": 3.1, "lifetime_ps": 20, "percent_of_heat": 3.3}, {"branch": 3, "at": "q = (1/11, 0, 0)", "equivalent_wavevectors": 6, "frequency_cm-1": 26, "speed_km_per_s": 4.5, "lifetime_ps": 7.1, "percent_of_heat": 2.4}, {"branch": 2, "at": "q = (0, 1/11, 1/3)", "equivalent_wavevectors": 6, "frequency_cm-1": 24, "speed_km_per_s": 3.0, "lifetime_ps": 14, "percent_of_heat": 2.3}, {"branch": 1, "at": "q = (0, 1/11, 1/3)", "equivalent_wavevectors": 6, "frequency_cm-1": 21, "speed_km_per_s": 2.2, "lifetime_ps": 17, "percent_of_heat": 1.4}, {"branch": 3, "at": "q = (0, 0, 1/3)", "equivalent_wavevectors": 2, "frequency_cm-1": 34, "speed_km_per_s": 4.2, "lifetime_ps": 10, "percent_of_heat": 1.4}, {"branch": 1, "at": "q = (1/11, 0, 1/3)", "equivalent_wavevectors": 6, "frequency_cm-1": 19, "speed_km_per_s": 1.8, "lifetime_ps": 23, "percent_of_heat": 1.3}, {"branch": 3, "at": "q = (1/11, 0, 1/3)", "equivalent_wavevectors": 6, "frequency_cm-1": 43, "speed_km_per_s": 4.0, "lifetime_ps": 4.4, "percent_of_heat": 1.2}], "heat_capacity_weighted_anharmonic_linewidth_percent_of_frequency": 7.5, "cubic_forces_at_classical_thermal_displacements_percent_of_harmonic": 27, "four_phonon_percent_of_heat_carrying_phonons_scattering": 21, "tunnelling_percent_of_conductivity": 20}, "ground_state": {"method": "r²SCAN", "program": "dft", "energy_above_hull_meV_per_atom": 0, "magnetic_order": "none"}, "notes_on_the_results": {"notes": ["The conductivity would be 23% higher without four-phonon scattering, and unchanged in the relaxation-time approximation.", "Our own correction for the longest sound waves, which phono3py's mesh samples poorly, gives 7% of the conductivity.", "Tunnelling isn't calculated again for the mean values without four-phonon scattering, with one isotope of each element and in grains, but is held at 0.54 W/(m K).", "By the fitted force constants, the lowest optical mode at Γ is 121 cm⁻¹, with 100% of its kinetic energy on F; and the lowest mode of the waves that double the cell, at q = (0, 1/2, 1), is 55 cm⁻¹, with 45% of its kinetic energy on Sn, 28% on F and 27% on Zn.", "At 600 K its phonons are strongly damped. Heat then also shifts their frequencies, which is left out, and can change the value by a third or more.", "A separate calculation of its harmonic spectrum, by frozen waves, found no imaginary mode at its own wavevectors."]}, "run_times": {"this_property": ["Drawing of randomly displaced supercells: 2 s on 4 vCPUs (AMD EPYC).", "r²SCAN single point, 174 runs: from 6 s (24 atoms, 9 k-points) to 21 s (40 atoms, 9 k-points) on 4 vCPUs (AMD EPYC), summing to 38 min.", "r²SCAN DFPT permittivity and Born charges with their ground state (8 atoms, 98 k-points, further k-points of its own for the field's response): 6 s on 16 vCPUs (AMD EPYC).", "phono3py and FourPhonon, phonon Boltzmann transport with three-phonon scattering and randomly sampled four-phonon processes, after a fit of force constants to given forces (8 atoms, 1,089 three-phonon q-points): 2.9 min on 16 vCPUs (AMD EPYC).", "Together these used 3.4 vCPU-hours."]}}